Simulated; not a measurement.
{"formula": "PdSn2Cl6", "space_group": "P2_1/c", "property": "Mössbauer parameters", "of": {"nucleus": "119Sn"}, "method": {"name": "r²SCAN+rVV10", "program": "dft", "known_error": "In our tests its isomer shifts missed 27 measured ones by 0.12 mm/s on average, and its splittings were typically a quarter off, and too large for tin(II)."}, "notes": ["The parameters are for atoms at rest. Velocities are for the γ ray of 23.87 keV. The splitting has the sign of eQVzz, for the excited level's tabulated quadrupole moment Q of −132 mb (Stone, IAEA, INDC(NDS)-0833, 2021).", "The isomer shift is against CaSnO₃ or SnO₂, from the density at the nucleus by a straight line that is fitted to the measured shifts of 27 sites. How well it ranks similar crystals hasn't been tested.", "Spin–orbit coupling is left out, which can move the gradients at and beside Sn. In our tests it moved some heavy elements' by next to nothing, and Bi's in Bi₂Se₃ by over half.", "The remaining notes are on the crystal's structure and ground state.", "In our tests on compounds of Rh, Ir, Pd, Pt or Au with oxygen or a halogen, the gap in r²SCAN+rVV10 was typically 30 to 50% narrower than HSE06's, which may itself be too wide."], "values": {"sites": {"Sn": {"isomer_shift_mm_per_s": 4.09, "quadrupole_splitting_mm_per_s": 0.74, "Vzz_1e21_V_per_m2": -8.88, "asymmetry": 0.15, "Vzz_axis": "at 31° to its shortest bond (to Cl)"}}}, "structure": {"cell": {"a": 8.802, "b": 6.056, "c": 8.464, "beta": 90.96}, "sites": [["Pd", "2a", 0, 0, 0], ["Sn", "4e", 0.2788, 0.0356, 0.5829], ["Cl", "4e", 0.0489, 0.1897, 0.3495], ["Cl", "4e", 0.2471, 0.6229, 0.4618], ["Cl", "4e", 0.4389, 0.1211, 0.3313]], "relaxed_in": "r²SCAN+rVV10", "starting_structure": "a guess, made by putting other elements into another crystal's structure, and relaxing or resizing it with learned potentials"}, "ground_state": {"method": "r²SCAN+rVV10", "program": "dft", "energy_above_hull_meV_per_atom": 44, "magnetic_order": "none"}, "notes_on_the_results": {"notes": ["By Löwdin's projections, Sn's valence shell holds 1.93 s and 1.34 p electrons, of which the p orbital along the axis of Vzz holds 0.51 electrons, and the two across it 0.42 each on average. These counts move charge from anions to cations, so they compare only between sites with like neighbours, and to about 0.03 electron. In our tests an imbalance of under 0.2 electron followed the gradient poorly. In a few test crystals an s electron was worth about +3.6 mm/s of shift, and a p electron −0.4."]}, "run_times": {"this_property": ["r²SCAN+rVV10 single point with electric field gradients (18 atoms, 90 k-points): 10 s on 16 vCPUs (Intel Xeon).", "r²SCAN+rVV10 single point (18 atoms, 90 k-points): 16 s on 16 vCPUs (Intel Xeon).", "Together these used 6.9 vCPU-minutes."]}}